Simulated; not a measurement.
{"film": "amorphous Ga–Zn oxide (Ga:Zn = 1:2)", "defect": "an oxygen vacancy", "series": "Oxygen vacancies in amorphous Ga–Zn oxide (Ga:Zn = 1:2), from site to site", "method": "Plane-wave PAW DFT in our DFT code, at the one k-point (¼, ¼, ¼) and at the film's own fixed lattice. r²SCAN found the structures, with the middle of a smooth cutoff at 330 eV in the searches and then at 540 eV. HSE06, DD-PBE0 and HISS are single points at those structures, at 510 eV. DD-PBE0 has 1/ε∞ = 0.302 of exact exchange, by the film's calculated ε∞, and HISS is a double range-separated hybrid. An even number of electrons was relaxed without spin, and then tested for a lower magnetic state in r²SCAN, but in the hybrids only at saddles with a narrow gap. \"HSE06, relaxed\" is no single point, but has each structure converged again in HSE06. At each charge DFT relaxed starting structures about the site, and for a full shell that stayed there a learned potential proposed more. The lowest form at the site was taken, which needn't be the lowest in the cell. Where hops were searched, it then settled, step by step, into any lower minimum that it reaches with its electrons kept, either over less than 0.2 eV or, if that minimum is no hop away, by a way no higher than its lowest hop. Values are for the settled form unless they say otherwise. A vacancy lies at that O site of the perfect film which is left over when all O are matched to those by the least movement, so it can move while trapped electrons stay on some of the same metals. An ionised one often settles at another site, and its main level then includes that move. Annealing, which wasn't done, would let an ionised one find lower sites and the glass close up further about it, and so raise its levels. A formation energy has the Fermi level at the conduction edge, counts O from ½O₂ and H from ½H₂ at rest, and has Kumagai and Oba's correction for a charge's images. A level (q/q′) is the Fermi level at which those charges tie. Levels are counted from the same method's conduction edge in the perfect cell, with its atoms at rest, so a negative one is in the gap and a positive one in the band. That edge is at Γ, from a 2×2×2 mesh. Electrons that spread over more than a quarter of the atoms are the band's, and give no value. Atoms' shares and charges, lengths and harmonic wavenumbers are r²SCAN's. A free energy adds the ideal gas and three modes for each atom that comes or goes, and no other change in the film's vibrations or edges. To see whether the glass itself had relaxed, each full shell's form was undone, with any missing O put back in the best of up to 25 holes. A form one hop away wasn't, and may include such a gain. It's the end of one of the lowest few hops, and others may end lower. In, Ga and Zn count as bonded to O within 2.65, 2.35 and 2.5 Å, and to H within 2.45, 2.2 and 2.25. A bond to O is broken or made if it passes that by 0.15 Å on both sides. Coordinates are in Å from the O, the vacant site, the H or the middle of two H.", "film's_making": "The film is modelled by 7 cubic, periodic and stoichiometric cells of 156 atoms, with no surface and no hydrogen of their own. A learned potential cooled each from a melt, at 30 K/ps from 1,900 to 700 K, at no pressure. Most compositions were cooled more slowly, but those like this one then tend to crystallise. 1 more of this film's cells was dropped for beginning to crystallise. r²SCAN relaxed the cells to zero pressure, though a cube keeps a shear stress of about 1 GPa, and aged them: it put a vacancy (neutral, and +2) or a proton at each O, or a hydride beside each metal atom, relaxed, undid that and relaxed again, and kept any form that was over 0.04 eV lower with no O–O or metal–metal bond. A wider search can still find lower ones. A sputtered or ALD film isn't made so, and its structure may differ.", "known_errors": "At 34 sites r²SCAN's search was repeated with twice the effort and another seed. Of their 60 forms, 49 kept their energy within 0.05 eV. Seven came out lower, by up to 0.4 eV (about 30% of r²SCAN's gap), and four higher, by up to 0.75. Forms in five compositions were relaxed again in cells eight times as large, in r²SCAN at the lower cutoff and with no new search. Some bare vacancies then gave their electrons to the band, and fell by 0.4 to 1.5 eV (30% of r²SCAN's gap or more), so the small cell can hold forms that a film wouldn't. They were all three neutral ones whose filled level lay within 0.3 eV of the conduction edge, three of 13 from there to 0.7, and seven of nine at +1 within 0.6, but none of 13 deeper forms. With electrons kept at the defect, 39 levels moved by 0.05 eV (root mean square; 4% of that gap), and 81 formation energies by 0.06, but 20 others, in which more than five atoms move over 0.5 Å, by 0.18 (15%). At the same structures, 16 r²SCAN levels differed in VASP by 0.04 eV, and 40 formation energies by 0.07 (root mean squares; 3 and 5% of the gap). From each method's conduction edge, 29 levels lay on average 0.57 eV higher in r²SCAN than in the RPA with G₀W₀'s edge, and 0.40 higher in HSE06 (19 and 14% of G₀W₀'s gap). DD-PBE0's and HISS's differed from the RPA's by 2 and 5% of it (root mean squares), though their gaps are 17% wider. Where the ionised vacancy barely stays at its site, how far it settles depends on the search. ", "lab_check": "We found no measured thermodynamic level or formation energy of this defect in an amorphous film, so those and their trends with composition are unchecked. In crystalline ZnO, each method makes the vacancy deep, with no stable +1 charge, as is observed. Its filled level's depth there was 32% (1.0 eV) less than its absorption peak's energy in HSE06, which misses our bar of 0.8 eV, and 9 to 11% less in DD-PBE0 and HISS. With no bar set, 53 neutral vacancies' filled levels in amorphous InGaZnO₄ were compared with the mean optical depths of states in two sorts of transistor, which were put down to vacancies only by comparison with DFT. On average HSE06's were 17 and 31% too shallow, DD-PBE0's 36 and 13% too deep, and HISS's within 15%. HSE06's gap of amorphous InGaZnO₄ is 21% under measured ones, and DD-PBE0's and HISS's are 8 to 9% over.", "cell": {"atoms": "Ga24 Zn48 O84", "side_Å": 12.45, "film's_density_g/cm³": 5.14}, "site": "cell 2, site 134 (Zn4), an O that was chosen at random, apart from its cell's others", "that_O_in_the_perfect_film": {"its_metals_(and_how_many_O_each_has)": "Zn at 1.95 Å (4 O), Zn at 1.97 Å (4 O), Zn at 2.00 Å (4 O), Zn at 2.02 Å (4 O)", "Bader_charge_e": -1.27, "electron's_potential_energy_over_the_mean_at_O_eV": 0.11, "atoms_within_3.5_Å_xyz": "O 0.00 0.00 0.00; Zn -1.28 1.27 -0.76; Zn 0.38 -1.68 -0.95; Zn 0.80 -0.65 1.71; Zn 1.14 1.65 0.25; O 2.63 -0.75 0.92; O -0.31 2.98 -0.11; O 2.23 1.34 -1.50; Ga 2.94 -0.26 -0.86; O -0.67 1.50 -2.67; O 1.03 0.87 2.91; O -1.70 1.82 2.10; O -0.55 -1.83 -2.65; O 0.01 -2.27 2.44; O 2.29 -1.64 -1.90"}, "cell's_gap_eV": {"r²SCAN": 1.56, "HSE06": 2.76, "DD-PBE0": 3.97, "HISS": 3.69, "HSE06, relaxed": 2.79}, "calculated_static_permittivity_in_the_correction": 10.6, "charges": [{"charge": "+2", "starting_structures": "29, of which 3 went to another place or bonding", "film's_change": {"furthest_move": "O by 1.48 Å", "move_over_0.5_Å": "7 O, 8 Zn and 2 Ga", "bonds_broken": "1 Ga–O and 4 Zn–O", "bonds_made": "2 Ga–O and 8 Zn–O"}, "atoms_within_3.5_Å_xyz": "Zn 0.97 1.84 0.40; O 0.26 -1.94 1.20; O -0.64 1.58 1.59; Zn 0.48 -2.18 -0.75; Zn -1.47 1.85 -0.82; O 2.00 1.36 -1.27; Zn 1.55 -0.90 2.24; O -0.57 -1.78 -2.35; Ga 2.92 -0.19 -0.81; O -0.71 1.57 -2.59; O 2.98 -0.70 0.97; O 2.22 -1.61 -1.75; O -0.32 3.28 -0.23; Zn -1.59 -2.42 1.67; Zn -1.44 -0.17 -3.09", "formation_energy_eV": {"r²SCAN": 3.85, "HSE06": 4.22, "DD-PBE0": 5.35, "HISS": 5.51, "HSE06, relaxed": 4.26}, "of_which_the_images'_correction_in_r²SCAN_eV": 0.53, "a_lower_form_one_hop_away": {"hop": "the vacancy moves", "barrier_in_r²SCAN_eV": 0.36, "formation_energy_eV": {"r²SCAN": 3.51, "HSE06": 3.87, "DD-PBE0": 4.96, "HISS": 4.98}}}, {"charge": "+1", "starting_structures": "5, of which 1 gave electrons to the conduction band", "trapped_electrons": {"of_the_highest_filled_level": "Zn with 3 O has 20% (and gains 0.29 e), Zn with 3 O has 19% (and gains 0.27 e), Zn with 3 O has 10% (and gains 0.11 e)", "closest_of_those_metals": "Zn–Zn at 2.77 Å, against 2.88 in the perfect film"}, "film's_change": {"furthest_move": "Zn by 1.30 Å", "move_over_0.5_Å": "2 Zn", "bonds_broken": "1 Zn–O", "bonds_made": "3 Zn–O"}, "trapped_electrons'_Kohn–Sham_level_eV": {"r²SCAN": -0.81, "HSE06": -1.42, "DD-PBE0": -2.48, "HISS": -1.97, "HSE06, relaxed": -1.38}, "formation_energy_eV": {"r²SCAN": 4.48, "HSE06": 4.61, "DD-PBE0": 5.21, "HISS": 5.42, "HSE06, relaxed": 4.61}, "of_which_the_images'_correction_in_r²SCAN_eV": 0.14}, {"charge": "0", "starting_structures": "39, of which 9 gave electrons to the conduction band", "trapped_electrons": {"of_the_highest_filled_level": "Zn with 3 O has 16% (and gains 0.37 e), Zn with 3 O has 16% (and gains 0.44 e), Zn with 3 O has 14% (and gains 0.39 e)", "closest_of_those_metals": "Zn–Zn at 2.49 Å, against 2.88 in the perfect film"}, "film's_change": {"furthest_move": "Zn by 1.30 Å", "move_over_0.5_Å": "3 Zn", "bonds_broken": "1 Zn–O", "bonds_made": "3 Zn–O"}, "atoms_within_3.5_Å_xyz": "Zn -0.87 1.03 -0.62; Zn 0.56 -0.48 1.32; Zn 0.24 -1.59 -0.89; O 2.50 -0.65 0.95; O -0.31 2.90 0.01; Ga 2.83 -0.16 -0.81; Zn 1.10 2.43 1.33; O 2.17 1.38 -1.53; O 0.86 0.96 2.73; O -0.64 1.45 -2.61; O -0.05 -2.13 2.38; O -2.88 1.41 -0.43; O 2.19 -1.58 -1.83; O -0.58 -1.85 -2.64; O -1.85 1.83 2.18; Zn -1.48 -0.22 -3.15", "trapped_electrons'_Kohn–Sham_level_eV": {"r²SCAN": -1.03, "HSE06": -1.72, "DD-PBE0": -2.78, "HISS": -2.27, "HSE06, relaxed": -1.67}, "formation_energy_eV": {"r²SCAN": 3.89, "HSE06": 3.75, "DD-PBE0": 3.89, "HISS": 4.28, "HSE06, relaxed": 3.74}}], "level_(+2/0)_from_the_conduction_edge_eV": {"r²SCAN": 0.02, "HSE06": -0.24, "DD-PBE0": -0.73, "HISS": -0.62, "HSE06, relaxed": -0.26}, "that_level_with_the_lower_forms_one_hop_away_eV": {"r²SCAN": 0.19, "HSE06": -0.06, "DD-PBE0": -0.54, "HISS": -0.35}, "stable_charge_at_the_conduction_edge,_before_any_hop": {"r²SCAN": "+2", "HSE06": "0", "DD-PBE0": "0", "HISS": "0", "HSE06, relaxed": "0"}, "those_methods_agree_on_it": false, "levels_with_every_charge_at_the_chosen_site_eV": {"(+2/+1)": {"r²SCAN": 0.64, "HSE06": 0.38, "DD-PBE0": -0.13, "HISS": -0.09, "HSE06, relaxed": 0.36}, "(+1/0)": {"r²SCAN": -0.59, "HSE06": -0.85, "DD-PBE0": -1.32, "HISS": -1.14, "HSE06, relaxed": -0.88}}, "correlation_energy_U_there,_the_second_electron's_level_less_the_first's_eV": {"r²SCAN": -1.23, "HSE06": -1.24, "DD-PBE0": -1.19, "HISS": -1.05, "HSE06, relaxed": -1.24}, "notes": ["At charge +2, the film doesn't go back once the defect is undone, but in r²SCAN stays 0.81 eV over where it began."], "note_on_the_runs": "A run of rough relaxations has up to four, with the time of all and the steps of the longest.", "run_times": ["rough r²SCAN relaxations of a search, in our DFT code, 45 runs (155 to 156 atoms): 60 to 2,749 s each on 4 vCPUs (AMD EPYC, Intel Xeon).", "relaxations with a learned potential, and not DFT, 2 runs (155 atoms): 4 to 5 s each on one shared H100.", "r²SCAN relaxation and single point, in our DFT code, 5 runs (155 to 156 atoms): 194 to 736 s each on 8 vCPUs (AMD EPYC, Intel Xeon).", "single points in HSE06, DD-PBE0, HISS, with the search for lower states, in our DFT code, 3 runs (155 atoms): 37 to 106 s each on one H100.", "HSE06 relaxation and single point, in our DFT code, 3 runs (155 atoms): 20 to 46 s each on one H100.", "the molecule O₂ in each method, in our DFT code (2 atoms): 43 s on one H200.", "r²SCAN force constants by finite differences, in our DFT code (156 atoms): 182 s on 8 vCPUs (AMD EPYC).", "single points in HSE06, DD-PBE0, HISS, with the search for lower states, in our DFT code (156 atoms): 1,598 s on 16 vCPUs (Intel Xeon).", "HSE06 relaxation and single point, in our DFT code (156 atoms): 1,850 s on 16 vCPUs (Intel Xeon).", "single points in r²SCAN, HSE06, DD-PBE0, HISS, with the search for lower states, in our DFT code (156 atoms): 100 s on one H100.", "single points in HSE06, with the search for lower states, in our DFT code (156 atoms): 37 s on one H100."]}